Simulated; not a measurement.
{"formula": "NaTl5Cl6", "space_group": "C2/m", "property": "effective masses", "method": {"name": "r²SCAN+rVV10 without spin–orbit coupling or phonons, as the bare bands' conductivity masses, averaged over each edge's carriers at 300 K", "program": "The DFT code and BoltzTraP2 26.3.1", "known_error": "Without spin–orbit coupling, masses in compounds of Tl, Pb, Bi, Po or At can be far off, and in our tests on two lead chalcogenides were about four times the measured ones or more."}, "notes": ["A carrier's mass is the harmonic mean over directions.", "The distance to the next band is the least at one k-point, among the states within 0.1 eV of the edge.", "Spin–orbit coupling on its heavy atoms can change the masses markedly.", "Coordinates of k are in the reciprocal axes of the conventional cell.", "The remaining notes are on the crystal's structure and ground state.", "Without spin–orbit coupling, the gap in r²SCAN+rVV10 of a halide of Tl or Pb is typically about 10% too narrow.", "With spin–orbit coupling a gap in r²SCAN+rVV10 is usually too narrow, so it needn't be nearer the real one than the gap without."], "values": {"electron_mass_mₑ": 0.44, "electron_masses_by_direction_mₑ": {"at 3° from c": 0.39, "along b": 0.45, "at 3° from the normal to the bc plane": 0.49}, "electron_density_of_states_mass_mₑ": 0.55, "effective_density_of_conduction_states_at_300_K_per_cm3": 1e+19, "conduction_bottom_at": "Γ", "distance_to_the_next_conduction_band_eV": 0.9, "hole_mass_mₑ": 0.97, "hole_masses_by_direction_mₑ": {"at 2° from [10−1]": 0.57, "along [101]": 1.1, "along b": 2.5}, "hole_density_of_states_mass_mₑ": 2.0, "effective_density_of_valence_states_at_300_K_per_cm3": 7e+19, "valence_top_at": "zone-boundary point k = (0.5, 0.5, −0.5)", "distance_to_the_next_valence_band_eV": 0.2}, "structure": {"cell": {"a": 7.773, "b": 12.93, "c": 7.562, "beta": 108.54}, "sites": [["Na", "2a", 0, 0, 0], ["Tl", "2d", 0, 0.5, 0.5], ["Tl", "4g", 0, 0.3379, 0], ["Tl", "4h", 0, 0.177, 0.5], ["Cl", "4i", 0.2163, 0, 0.7409], ["Cl", "8j", 0.2219, 0.1514, 0.223]], "relaxed_in": "r²SCAN+rVV10", "starting_structure": "a calculated one from the Alexandria database"}, "ground_state": {"method": "r²SCAN+rVV10", "program": "dft", "energy_above_hull_meV_per_atom": 39, "magnetic_order": "none"}, "run_times": {"this_property": ["r²SCAN+rVV10 single point with band energies, 6 runs (12 atoms, 3×3×3 k-mesh): from 13 s (bands at 43 k-points) to 33 s (bands at 320 k-points) on 16 vCPUs (Intel Xeon), summing to 1.9 min.", "BoltzTraP2, band interpolation and Boltzmann transport (12 atoms, 3 bands, 601 irreducible k-points): 18 s on 4 vCPUs (Intel Xeon).", "Together these used 31 vCPU-minutes."]}}